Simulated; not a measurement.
{"material": "amorphous B₇₄N₂₆ at 3.061 g/cm³", "family": "covalent amorphous films", "design": {"base": "B", "second": "N", "second_percent": 26, "third": null, "third_percent": 0, "fourth": null, "fourth_percent": 0, "packing": 102}, "nominal_atomic_percent": {"B": 74.0, "N": 26.0}, "method": "One cell of this glass, which learned potentials quenched from the melt and DFT then relaxed. One cell's values scatter about the glass's. Springs hindered gas molecules from forming while it was hot, and where there is Si they also hinder any O from bonding to C or H. The density is an input. So fast a quench leaves far more dangling bonds than a real film has, and the composition may really crystallise or unmix. VASP then calculated the cells in r²SCAN+rVV10 at one k-point, without spin. A cell counts as relaxed if no force is over 0.15 eV/Å. A learned potential proposes how the ions follow a strain or a field, and directions in which it slides are pinned. That can leave one cell's modulus a fifth too high. The moduli are Voigt's averages, an upper bound. Neighbours are counted within 0.4 Å of the sum of their covalent radii but not across four-membered rings, and their means are over the atoms other than hydrogen. The mean bond length averages each kind of bond's median, and leaves out bonds to hydrogen. The formation energy is from the elements' crystals and molecules, whose runs had their own cutoff and k-meshes, with no correction. The electrons' responses are plain r²SCAN's. The spectrum is of independent electrons on a finer mesh, with the empty bands raised by HSE06's shift. The index is at 633 nm, from ε∞ in a finite field, with that spectrum's dispersion. A defect's absorption can pull a cell's index below √ε∞.", "check_against_measurements": {"summary": "Against measurements on deposited films, at their measured densities, this method's mean error, and its root-mean-square error in a change, were: Young's modulus 15% high and 31% (9 cases, and 4 with no value); index 31% high and 76% (10 cases, and 7 with no value); dielectric constant κ 4% low and 23% (13 cases, and 1 with no value). Over amorphous materials of all sorts, they were 1% high and 2% for 50 bond lengths, and 1% high and 13% for 53 coordination numbers. The index did no better than predicting no change. No formation energy or thermal conductivity was compared.", "properties": {"Young's modulus": {"bar": "missed, with an error in a change of 31%, against a bar of 22% and 143% for predicting no change", "least_change_taken_as_resolved": "37%"}, "dielectric constant κ": {"bar": "missed, with an error in a change of 23%, against a bar of 15% and 40% for predicting no change", "least_change_taken_as_resolved": "27%"}, "mean bond length": {"bar": "missed, with an error in a change of 2.7% among films, against a bar of 2% and 22% for predicting no change", "least_change_taken_as_resolved": "4%"}, "mean coordination number": {"bar": "missed, with an error in a change of 13% (15% among films), against a bar of 10% and 69% for predicting no change", "least_change_taken_as_resolved": "17%"}}, "failed": {"refractive index": "an error in a change of 76%, against a bar of 3.5% and 18% for predicting no change"}}, "atoms_in_the_cell": {"B": 74, "N": 26}, "density_g_per_cm3": 3.061, "youngs_modulus_gpa": 625.144, "mean_coordination": 4.92, "mean_bond_length_angstrom": 1.675, "formation_energy_ev_per_atom": -0.283, "pressure_gpa": 15.022, "bulk_modulus_gpa": 316.215, "shear_modulus_gpa": 267.04, "hse06_gap_between_levels_at_gamma_ev": 0.844, "failures": ["It gave no response to a field. The electrons didn't reach self-consistency."], "structure_from_the_learned_potential": {"cubic_cell_side_angstrom": 8.579, "positions_angstrom": {"B": [[2.456, 0.422, 1.33], [8.322, 3.278, 4.42], [3.623, 7.717, 3.453], [3.31, 1.39, 5.529], [7.063, 7.848, 7.23], [1.108, 4.433, 0.324], [4.35, 5.03, 5.528], [1.165, 1.643, 0.842], [4.351, 8.55, 4.807], [7.832, 7.208, 4.189], [2.007, 8.289, 2.907], [7.424, 0.419, 4.078], [4.648, 2.739, 5.414], [1.6, 4.562, 5.513], [6.268, 6.044, 3.565], [2.124, 0.61, 6.427], [3.556, 2.616, 3.35], [3.117, 0.896, 3.652], [2.104, 6.74, 3.571], [4.642, 6.874, 7.072], [5.966, 0.424, 4.997], [1.711, 5.121, 3.571], [4.419, 6.804, 2.163], [8.008, 5.423, 2.072], [2.398, 3.08, 5.704], [1.598, 1.645, 5.273], [0.036, 4.696, 3.512], [5.791, 7.529, 5.874], [0.825, 0.372, 7.459], [1.612, 6.939, 6.987], [7.422, 3.411, 5.797], [6.226, 5.183, 5.176], [7.135, 3.596, 0.473], [7.658, 2.139, 3.161], [0.674, 2.209, 2.419], [7.964, 5.271, 7.243], [5.582, 4.307, 7.299], [4.797, 2.705, 0.407], [5.244, 1.242, 1.54], [2.81, 4.136, 4.37], [2.014, 3.579, 2.915], [6.119, 3.158, 3.008], [1.599, 3.214, 1.326], [0.803, 0.447, 1.994], [6.363, 0.795, 2.813], [1.337, 1.089, 3.553], [3.698, 0.871, 7.245], [6.136, 1.762, 7.314], [0.722, 3.058, 5.784], [6.805, 2.163, 1.655], [6.239, 6.111, 0.342], [3.767, 5.176, 0.286], [4.912, 1.278, 5.98], [5.566, 4.447, 1.984], [1.976, 6.1, 1.965], [8.553, 2.686, 7.32], [7.648, 0.907, 5.699], [2.738, 2.007, 0.72], [4.476, 4.619, 3.985], [7.069, 4.164, 3.944], [0.552, 7.394, 5.645], [3.165, 7.208, 5.117], [7.612, 0.89, 0.436], [0.624, 6.051, 4.535], [0.077, 1.58, 4.514], [5.278, 8.511, 0.366], [2.859, 7.735, 0.329], [6.894, 7.811, 2.047], [2.375, 5.534, 6.806], [0.701, 5.738, 6.277], [3.243, 3.198, 1.809], [0.156, 7.063, 0.393], [3.169, 3.4, 7.215], [3.709, 1.52, 2.075]], "N": [[7.282, 2.123, 6.496], [6.488, 0.432, 8.089], [2.008, 7.824, 5.853], [7.469, 6.58, 8.068], [8.376, 3.992, 8.155], [4.454, 3.854, 6.412], [2.576, 4.623, 7.991], [5.943, 3.089, 8.148], [5.023, 5.543, 2.919], [3.233, 6.376, 1.162], [1.32, 7.663, 8.2], [3.628, 6.158, 6.086], [8.177, 8.299, 1.295], [6.814, 4.621, 6.431], [6.479, 6.635, 4.903], [6.77, 4.906, 1.198], [4.858, 3.113, 3.939], [8.28, 8.364, 6.479], [0.693, 5.811, 1.176], [3.596, 2.182, 8.105], [4.063, 8.099, 7.963], [7.385, 6.638, 2.823], [0.252, 1.498, 8.274], [5.066, 5.632, 8.022], [5.682, 7.286, 1.222], [4.328, 3.99, 1.157]]}}, "structure_relaxed_by_dft": {"cubic_cell_side_angstrom": 8.579, "positions_angstrom": {"B": [[2.426, 0.435, 1.315], [8.233, 3.31, 4.435], [3.642, 7.682, 3.491], [3.319, 1.392, 5.517], [7.081, 7.836, 7.225], [1.102, 4.417, 0.308], [4.248, 4.956, 5.524], [1.162, 1.639, 0.841], [4.264, 0.096, 4.68], [7.842, 7.237, 4.186], [2.04, 8.308, 2.869], [7.503, 0.416, 4.092], [4.735, 2.659, 5.389], [1.544, 4.56, 5.469], [6.245, 6.088, 3.585], [2.142, 0.606, 6.423], [3.551, 2.682, 3.373], [3.091, 0.927, 3.666], [2.115, 6.779, 3.565], [4.594, 6.838, 7.059], [5.9, 0.663, 4.677], [1.77, 5.175, 3.576], [4.415, 6.802, 2.152], [7.972, 5.436, 2.074], [2.384, 3.074, 5.7], [1.623, 1.606, 5.238], [0.161, 4.621, 3.455], [5.903, 7.37, 6.142], [0.851, 0.379, 7.466], [1.616, 6.922, 7.006], [7.403, 3.4, 5.84], [6.248, 5.265, 5.14], [7.144, 3.607, 0.47], [7.659, 2.112, 3.178], [0.69, 2.208, 2.431], [7.967, 5.279, 7.25], [5.571, 4.294, 7.295], [4.799, 2.709, 0.425], [5.238, 1.244, 1.584], [2.824, 4.135, 4.384], [1.906, 3.588, 2.928], [6.171, 3.154, 2.975], [1.594, 3.205, 1.302], [0.793, 0.444, 1.999], [6.294, 0.724, 2.914], [1.338, 1.077, 3.559], [3.686, 0.848, 7.304], [6.125, 1.723, 7.358], [0.715, 3.004, 5.766], [6.896, 2.181, 1.663], [6.236, 6.119, 0.331], [3.763, 5.166, 0.277], [4.951, 1.146, 5.975], [5.583, 4.467, 1.979], [1.971, 6.099, 1.939], [8.551, 2.678, 7.307], [7.658, 0.899, 5.718], [2.743, 2.017, 0.746], [4.579, 4.638, 4.011], [7.128, 4.308, 3.804], [0.569, 7.39, 5.654], [3.149, 7.18, 5.107], [7.598, 0.924, 0.456], [0.631, 6.017, 4.544], [0.076, 1.632, 4.523], [5.285, 8.516, 0.397], [2.842, 7.736, 0.336], [6.871, 7.84, 2.07], [2.335, 5.487, 6.798], [0.694, 5.737, 6.274], [3.222, 3.256, 1.832], [0.138, 7.069, 0.407], [3.165, 3.348, 7.202], [3.7, 1.568, 2.11]], "N": [[7.247, 2.104, 6.511], [6.498, 0.436, 8.123], [2.033, 7.81, 5.865], [7.489, 6.572, 8.091], [8.36, 3.991, 8.136], [4.483, 3.788, 6.397], [2.579, 4.604, 7.981], [5.951, 3.084, 8.167], [5.03, 5.555, 2.911], [3.23, 6.37, 1.15], [1.318, 7.65, 8.21], [3.596, 6.114, 6.073], [8.154, 8.309, 1.307], [6.785, 4.638, 6.393], [6.438, 6.758, 4.923], [6.765, 4.929, 1.179], [4.912, 3.118, 3.936], [8.307, 8.38, 6.487], [0.684, 5.801, 1.187], [3.609, 2.175, 8.127], [4.049, 8.08, 7.976], [7.383, 6.654, 2.84], [0.249, 1.49, 8.263], [5.046, 5.611, 8.017], [5.681, 7.276, 1.22], [4.327, 4.003, 1.158]]}}, "run_times": ["melt and quenches on learned NEPs in LAMMPS, and an anneal on PET-MAD-S 1.6, 6 runs (100 atoms): 3,576 to 5,755 s each on 4 vCPUs (AMD EPYC, Intel Xeon).", "r²SCAN+rVV10 relaxation in VASP, 6 runs (100 atoms): 422 to 894 s each on 16 vCPUs (AMD EPYC).", "r²SCAN response to a field in VASP, 2 runs (100 atoms): 456 to 833 s each on 16 vCPUs (AMD EPYC, Intel Xeon).", "r²SCAN+rVV10 force constants in VASP, 2 runs (100 atoms): 329 to 568 s each on 16 vCPUs (AMD EPYC, Intel Xeon).", "r²SCAN+rVV10 elastic constants in VASP, 6 runs (100 atoms): 518 to 1,134 s each on 16 vCPUs (AMD EPYC, Intel Xeon).", "HSE06 levels in VASP, 4 runs (100 atoms): 51 to 63 s each on 16 vCPUs (AMD EPYC).", "r²SCAN optical spectrum in VASP, 4 runs (100 atoms): 129 to 245 s each on 16 vCPUs (AMD EPYC, Intel Xeon).", "r²SCAN response to a field in VASP, with no result, 2 runs: 976 to 2,942 s each on 16 vCPUs (AMD EPYC, Intel Xeon)."]}